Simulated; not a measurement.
{"formula": "Co3FeS4", "space_group": "P-43m", "property": "infrared spectrum", "method": {"name": "r²SCAN+U (U = 2.3 eV on Co and 2.5 eV on Fe), from the harmonic vibrations at Γ and the Born charges, with those charges from Berry phases, and with the electronic permittivity in HSE06", "program": "dft", "known_error": "In our tests of r²SCAN on 200 measured infrared and Raman lines of 41 crystals, half of the frequencies were within 1.6% and nine in ten within 7%, soft ones worst, but no intensity was compared with a measurement; none of those tests was on a magnet or was in r²SCAN+U."}, "notes": ["By symmetry, the optical modes are 12A′ + 9A″, seen in both Raman and infrared spectra.", "Only a few kinds of bond are examined in naming a mode's motion, so it may also stretch others.", "The lines are at their harmonic, transverse frequencies. Stability away from Γ wasn't calculated. Intensities are areas, averaged over directions and for a mole of the formula as it's written. A relative one has the largest as 100. Brackets give the direction of the field that is absorbed. Only the main shares of the kinetic energy are given.", "HSE06, or a U, can also open a gap in a crystal that is really a metal, and an insulator's response then doesn't apply to it.", "The remaining notes are on the crystal's structure and ground state.", "Without a U, r²SCAN can turn an insulating sulfide or selenide with moments into a metal, as r²SCAN did GaV₄S₈ in our tests, though most such metals had no gap in HSE06 either.", "r²SCAN can give a metal moments that are too large, or that the real one lacks, and can choose the wrong order."], "caution": "Some of these results are doubtful; see the notes after them.", "values": {"infrared_active_lines": 21, "strongest_line_cm-1": 263, "its_intensity_km_per_mol": 521, "total_intensity_km_per_mol": 1417, "highest_polar_longitudinal_frequency_cm-1": 373, "lines": [{"frequency_cm-1": 63, "symmetry": "A″ (∥ b)", "relative_intensity": 8, "raman_active": true, "kinetic_energy": "Co 74%, S 24%"}, {"frequency_cm-1": 98, "symmetry": "A′ (⊥ b)", "relative_intensity": 0, "raman_active": true, "kinetic_energy": "Co 80%, S 20%"}, {"frequency_cm-1": 101, "symmetry": "A″ (∥ b)", "relative_intensity": 0, "raman_active": true, "kinetic_energy": "Co 77%, S 23%"}, {"frequency_cm-1": 159, "symmetry": "A″ (∥ b)", "relative_intensity": 0, "raman_active": true, "kinetic_energy": "Co 57%, Fe 34%"}, {"frequency_cm-1": 163, "symmetry": "A′ (⊥ b)", "relative_intensity": 2, "raman_active": true, "kinetic_energy": "Co 81%"}, {"frequency_cm-1": 165, "symmetry": "A′ (⊥ b)", "relative_intensity": 1, "raman_active": true, "kinetic_energy": "Fe 42%, S 29%, Co 29%"}, {"frequency_cm-1": 173, "symmetry": "A′ (⊥ b)", "relative_intensity": 2, "raman_active": true, "kinetic_energy": "Co 50%, Fe 42%"}, {"frequency_cm-1": 194, "symmetry": "A″ (∥ b)", "relative_intensity": 3, "raman_active": true, "kinetic_energy": "Co 51%, S 39%"}, {"frequency_cm-1": 194, "symmetry": "A′ (⊥ b)", "relative_intensity": 5, "raman_active": true, "kinetic_energy": "Co 54%, S 37%"}, {"frequency_cm-1": 263, "symmetry": "A″ (∥ b)", "relative_intensity": 100, "raman_active": true, "kinetic_energy": "S 72%, Co 27%", "motion": "stretches Co–S"}, {"frequency_cm-1": 263, "symmetry": "A′ (⊥ b)", "relative_intensity": 1, "raman_active": true, "kinetic_energy": "S 79%, Co 18%", "motion": "stretches Co–S"}, {"frequency_cm-1": 271, "symmetry": "A″ (∥ b)", "relative_intensity": 0, "raman_active": true, "kinetic_energy": "S 79%, Co 21%", "motion": "stretches Co–S"}, {"frequency_cm-1": 278, "symmetry": "A′ (⊥ b)", "relative_intensity": 8, "raman_active": true, "kinetic_energy": "S 91%", "motion": "stretches Co–S"}, {"frequency_cm-1": 283, "symmetry": "A″ (∥ b)", "relative_intensity": 3, "raman_active": true, "kinetic_energy": "S 79%, Co 21%", "motion": "stretches Co–S"}, {"frequency_cm-1": 288, "symmetry": "A′ (⊥ b)", "relative_intensity": 6, "raman_active": true, "kinetic_energy": "S 70%, Co 29%", "motion": "stretches Co–S"}, {"frequency_cm-1": 295, "symmetry": "A″ (∥ b)", "relative_intensity": 22, "raman_active": true, "kinetic_energy": "S 86%", "motion": "stretches Co–S"}, {"frequency_cm-1": 304, "symmetry": "A′ (⊥ b)", "relative_intensity": 48, "raman_active": true, "kinetic_energy": "S 67%, Co 32%", "motion": "stretches Co–S"}, {"frequency_cm-1": 328, "symmetry": "A′ (⊥ b)", "relative_intensity": 0, "raman_active": true, "kinetic_energy": "S 99%", "motion": "stretches Fe–S"}, {"frequency_cm-1": 357, "symmetry": "A′ (⊥ b)", "relative_intensity": 25, "raman_active": true, "kinetic_energy": "S 57%, Fe 33%", "motion": "stretches Fe–S"}, {"frequency_cm-1": 363, "symmetry": "A″ (∥ b)", "relative_intensity": 12, "raman_active": true, "kinetic_energy": "S 54%, Fe 36%", "motion": "stretches Fe–S"}, {"frequency_cm-1": 364, "symmetry": "A′ (⊥ b)", "relative_intensity": 25, "raman_active": true, "kinetic_energy": "S 57%, Fe 33%", "motion": "stretches Fe–S"}]}, "structure": {"cell": {"a": 5.256}, "sites": [["Co", "3c", 0, 0.5, 0.5], ["Fe", "1b", 0.5, 0.5, 0.5], ["S", "4e", 0.2546, 0.2546, 0.2546]], "relaxed_in": "r²SCAN", "starting_structure": "a calculated one from the Alexandria database"}, "ground_state": {"method": "r²SCAN", "program": "dft", "energy_above_hull_meV_per_atom": 77, "magnetic_order": "ferrimagnetic"}, "notes_on_the_results": {"notes": ["Those differ slightly, which adds to the error of any difference between the runs, and can by itself fail a check.", "In r²SCAN the gap is under 0.3 eV, so the crystal was relaxed again in r²SCAN+U, with a U of 2.3 eV on Co and 2.5 eV on Fe. These results are for that crystal, and the structure that is given is the one from which it began. The new cell is 13.5% larger, with the space group Cm, and its gap on the k-mesh is 0.59 eV. Any axes, sites and symmetries in these results are that group's. In our tests HSE06's electronic permittivity was 5% below the measured one in MnO, and 7 to 25% below PBEsol+U's in four oxides.", "The Born charges, as means over directions and each element's atoms, are 1.26 for Co, 1.46 for Fe and −1.31 for S. A line's dipole needn't follow from the mean Born charges, since their principal values run from −0.97 to 3.20 for Co, from 1.00 to 2.00 for Fe and from −2.89 to −0.40 for S. A flat surface's strongest phonon polariton, at which the permittivity is −1, lies at 370 cm⁻¹, and most of its motion is that of lines of higher frequency than the one at 263 cm⁻¹.", "In r²SCAN+U the crystal relaxed again into space group Cm, with a volume 13% larger than the given structure's. So the given structure's own values may differ.", "In this method a strain lowers the structure's energy, so it is mechanically unstable, and these values are for it undistorted.", "The crystal has no gap in r²SCAN, and a separate run found one of 0.41 eV in HSE06. That gap is from a start with the d or f orbitals filled another way, which ends 21 meV per atom below the usual start, with no atom moved. A run from such a start needn't keep the magnetic order."]}, "run_times": {"this_property": ["r²SCAN+U single point (8 atoms, 54 k-points, spin-polarised): 26 s on 4 vCPUs (Intel Xeon).", "r²SCAN+U search for the lowest filling of the orbitals, 3 runs (8 atoms, spin-polarised, light settings): from 36 s (16 k-points) to 4.2 min (3×3×3 k-mesh) on 4 vCPUs (Intel Xeon), summing to 5.9 min.", "r²SCAN+U single point, 7 runs (8 atoms, spin-polarised): from 15 s to 95 s (both of those: 54 k-points) on 4 vCPUs (Intel Xeon), summing to 5.0 min.", "r²SCAN+U single point (8 atoms, 256 k-points, spin-polarised): 24 s on 16 vCPUs (Intel Xeon).", "r²SCAN+U relaxation, 4 runs (8 atoms, spin-polarised): from 23 s (108 k-points, 4 steps) to 78 s (250 k-points, 2 steps) on 16 vCPUs (Intel Xeon), summing to 3.2 min.", "r²SCAN+U single point with band energies, 3 runs (8 atoms, 250 k-points, spin-polarised): from 12 s (bands at 35 k-points) to 37 s (bands at 217 k-points) on 16 vCPUs, summing to 76 s.", "r²SCAN+U finite-difference Γ-point phonons with their ground state (8 atoms, 128 k-points, spin-polarised): 20 min on 16 vCPUs (Intel Xeon).", "r²SCAN+U single point with Berry-phase polarisation, 29 runs (8 atoms, 7×7×7 k-mesh, spin-polarised): 25 to 87 s each on 16 vCPUs, summing to 26 min.", "HSE06 single point (8 atoms, 48 k-points, spin-polarised): 4.8 min on 16 vCPUs (Intel Xeon).", "HSE06 DFPT permittivity and Born charges with their ground state (8 atoms, 48 k-points, further k-points of its own for the field's response, spin-polarised): 9.8 min on 32 vCPUs (Intel Xeon).", "Together these used 21 vCPU-hours."]}}